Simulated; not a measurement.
{"formula": "Zr2Cu", "space_group": "I4/mcm", "property": "electric field gradients and quadrupole couplings", "method": {"name": "r²SCAN", "program": "dft", "known_error": "In our tests on 74 crystals, 83 quadrupole couplings of various elements lay typically 10% from the measured ones, and within 25% four times in five, though small ones can be far off."}, "notes": ["The gradients are for atoms at rest. Vzz is the tensor's principal value of largest size. A coupling is the size of eQVzz/h, for the isotope's tabulated quadrupole moment Q (Stone, IAEA, INDC(NDS)-0833, 2021)."], "caution": "Some of these results are doubtful; see the notes after them.", "values": {"sites": {"Zr": {"Vzz_1e21_V_per_m2": -8.22, "asymmetry": 0.47, "isotope": "91Zr", "quadrupole_coupling_size_MHz": 35.0, "highest_NQR_line_MHz": 10.1}, "Cu": {"Vzz_1e21_V_per_m2": 1.48, "asymmetry": 0.0, "Vzz_axis": "along c (towards a neighbouring Cu)", "isotope": "63Cu", "quadrupole_coupling_size_MHz": 7.88, "highest_NQR_line_MHz": 3.94}}}, "structure": {"cell": {"a": 6.743, "c": 5.017}, "sites": [["Zr", "8h", 0.158, 0.658, 0], ["Cu", "4a", 0, 0, 0.25]], "relaxed_in": "r²SCAN", "starting_structure": "a calculated one from the Alexandria database"}, "ground_state": {"method": "r²SCAN", "program": "dft", "energy_above_hull_meV_per_atom": 18, "magnetic_order": "none"}, "notes_on_the_results": {"notes": ["By Löwdin's projections, Cu's d orbitals hold 9.64 electrons, and dxy + dx²−y² − (dxz + dyz)/2 − dz² is −0.02, with z along the axis of Vzz. These counts move charge from anions to cations, so they compare only between sites with like neighbours, and to about 0.03 electron. A positive imbalance makes Vzz more positive, but uneven p orbitals, which aren't counted, often outweigh it.", "At Zr, a coarser mesh of k-points may change the gradient by up to a quarter, or by 0.04 × 10²¹ V/m² where it is small.", "The remaining notes are on the crystal's structure and ground state.", "The crystal lies 18 meV per atom above another structure of this formula, a measured one (COD 1524981) in space group I4/mmm."]}, "run_times": {"this_property": ["r²SCAN single point with electric field gradients (6 atoms, 16×16×16 k-mesh): 20 s on 16 vCPUs (Intel Xeon).", "r²SCAN single point with electric field gradients (6 atoms, 13×13×13 k-mesh): 43 s on 4 vCPUs (Intel Xeon).", "r²SCAN single point (6 atoms, 768 k-points): 22 s on 4 vCPUs (Intel Xeon).", "Together these used 9.7 vCPU-minutes."]}}